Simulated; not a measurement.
{"formula": "Ba3PdBi2", "space_group": "Pnma", "property": "Bader charges", "method": {"name": "r²SCAN+rVV10, with Bader's analysis of the density", "program": "our DFT code", "known_error": "In our tests on over 100 crystals, our DFT code's and VASP's mean charges of an element differed by 0.01 e in the median, and by about 0.3 e at most, in perchlorates, where our DFT code's match a calculation with all the electrons."}, "notes": ["Sites are numbered by element in the order of the structure's list, and are given only where an element's atoms differ by 0.05 e or more.", "A Bader charge is not an oxidation state: in a salt it's usually smaller, and in an alloy it also counts how the atoms share the space.", "Our own script averages the atoms' charges, and gives any maximum of the density on a bond between two like atoms of a non-metal or metalloid to those atoms.", "The values leave out spin–orbit coupling.", "The remaining notes are on the crystal's structure and ground state.", "The ground state's band edges weren't searched for again with spin–orbit coupling, so its gap with that may be too wide. The ground state's two gaps alone don't show whether spin–orbit coupling has inverted the bands.", "Without spin–orbit coupling, the gap in r²SCAN+rVV10 of a compound of Pb, Bi or Po can be far wider than the real one, as it is in PbTe and Bi₂Te₃.", "With spin–orbit coupling a gap in r²SCAN+rVV10 is usually too narrow, unless the bands are inverted, so it needn't be nearer the real one than the gap without."], "values": {"mean_charges_e": {"Ba": 1.21, "Pd": -0.82, "Bi": -1.41}, "charges_of_unlike_sites_e": {"Bi1": -1.54, "Bi2": -1.28}, "mean_basin_volumes_Å3": {"Ba": 31.6, "Pd": 28.5, "Bi": 50.3}}, "structure": {"cell": {"a": 13.726, "b": 4.988, "c": 13.078}, "sites": [["Ba", "4c", 0.0543, 0.25, 0.1221], ["Ba", "4c", 0.2281, 0.25, 0.7978], ["Ba", "4c", 0.3854, 0.25, 0.0499], ["Pd", "4c", 0.1208, 0.25, 0.364], ["Bi", "4c", 0.2978, 0.25, 0.4905], ["Bi", "4c", 0.4833, 0.25, 0.8062]], "relaxed_in": "r²SCAN+rVV10", "starting_structure": "a calculated one from the Alexandria database"}, "ground_state": {"method": "r²SCAN+rVV10", "program": "our DFT code", "energy_above_hull_meV_per_atom": 4, "magnetic_order": "none"}, "run_times": {"this_property": ["Our DFT code, r²SCAN+rVV10 single point with Bader charges (24 atoms, 40 k-points): 52 s on 16 vCPUs (Intel Xeon)."]}}